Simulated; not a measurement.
{"formula": "Lu2MnSe4", "space_group": "Fd-3m", "property": "orbital make-up of the electronic states", "method": {"name": "r²SCAN+rVV10, with Löwdin's projections of the states", "program": "our DFT code", "known_error": "In our tests on 61 crystals, our DFT code and VASP agreed within 0.05 eV on a centre and 1 point on a share nine times in ten, but another choice of orbitals often changes a share by 10 to 60% of itself, and typically moves a centre by 0.1 eV, or by 0.3 for an early metal's d and 0.7 for a metal's p."}, "notes": ["Our DFT code projects the states on free atoms' orbitals, made orthogonal by Löwdin's method, and our own script averages over energy, so counts and shares are approximate.", "A shell's centre is the mean energy of the middle 80% of its filled states, over all its element's atoms, and its marks are the means around their 10% and 90% points. Its count includes its share of the bonds, so a formally empty shell has one too.", "Energies are from the valence-band top, and states are counted down to −12 eV, or −17 for Lu 5d and Se 4p. A shell may have gaps between its marks, so its centre is a mean and needn't be a level. Weight in a distant band can pull a mark far out, and the centre too.", "The shares of the highest filled and the lowest empty state are means over any states that are degenerate with them. Those within 0.3 eV can differ, since a flatter band nearby can outweigh that state.", "The rest of the states lies in shells that aren't named, such as most elements' outer s, or in no orbital, as between the atoms. Most metals' empty p shells aren't projected on, so their neighbours' counts and shares take in part of that weight.", "The d shell of Lu is wide enough to take in part of the neighbours' states, so its weight in the filled states can be too high.", "r²SCAN puts Lu's filled 4f levels too high, so their centre is too shallow.", "These states are calculated without spin–orbit coupling, which would split Lu 4f and Se 4p.", "The remaining notes are on the crystal's structure and ground state.", "Without a U, the gap in r²SCAN+rVV10 of a compound with moments on an open d shell can be several times too narrow.", "r²SCAN+rVV10 can choose the wrong magnetic order, or give one to a crystal that really has none."], "values": {"filled_shells": {"Lu 5d": {"electrons_per_atom": 1.9, "centre_eV": null, "lower_mark_eV": null, "upper_mark_eV": -1.2}, "Lu 4f": {"electrons_per_atom": 14.0, "centre_eV": -4.33, "lower_mark_eV": -4.4, "upper_mark_eV": -4.3}, "Mn 3d": {"electrons_per_atom": 5.3, "centre_eV": -2.78, "lower_mark_eV": -3.8, "upper_mark_eV": -1.0}, "Se 4p": {"electrons_per_atom": 4.8, "centre_eV": -2.24, "lower_mark_eV": -4.0, "upper_mark_eV": -0.8}}, "shares_within_0.3_eV_of_the_valence_band_top_percent": {"Se 4p": 79, "Mn 3d": 13, "Lu 5d": 4, "Lu 4f": 1, "the rest": 2}, "shares_within_0.3_eV_of_the_conduction_band_bottom_percent": {"Lu 5d": 62, "Se 4p": 6, "Mn 3d": 5, "the rest": 27}, "shares_of_the_highest_filled_state_percent": {"Se 4p": 82, "Mn 3d": 13, "Lu 5d": 2, "Lu 4f": 1, "the rest": 2}, "shares_of_the_lowest_empty_state_percent": {"Lu 5d": 64, "Se 4p": 4, "the rest": 33}}, "structure": {"origin_choice": 2, "cell": {"a": 11.35}, "sites": [["Lu", "16c", 0, 0, 0], ["Mn", "8b", 0.375, 0.375, 0.375], ["Se", "32e", 0.2457, 0.2457, 0.2457]], "relaxed_in": "r²SCAN+rVV10", "starting_structure": "a calculated one from the Materials Project"}, "ground_state": {"method": "r²SCAN+rVV10", "program": "our DFT code", "energy_above_hull_meV_per_atom": 9, "magnetic_order": "antiferromagnetic"}, "notes_on_the_results": {"notes": ["Part of Lu 5d lies far down, among the s bands, which pull its lower mark down to −12.3 eV, and can pull its centre too, which comes out at −3.66 eV, so neither is given as a value."]}, "run_times": {"this_property": ["Our DFT code, r²SCAN+rVV10 single point with density of states (28 atoms, 3×3×3 k-mesh, 245-point k-mesh for the density of states, spin-polarised): 2.6 min on 16 vCPUs (AMD EPYC)."]}}